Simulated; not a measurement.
{"formula": "Fr2YbI4", "space_group": "I4/mmm", "property": "refractive index and optical absorption", "method": {"name": "r²SCAN+rVV10 by independent particles, moved to HSE06's gap, without excitons, local fields, phonons or spin–orbit coupling", "program": "dft", "known_error": "We have no test on compounds of ytterbium, and in our tests on 54 other crystals with direct gaps over 1.2 eV, it missed the refractive index measured below the gap by 3% on average."}, "notes": ["The onsets share the error of HSE06's gap. In our tests on two compounds of divalent ytterbium, HSE06's gap without spin–orbit coupling was 0.3 and 0.85 eV narrower than the measured one.", "HSE06 puts ytterbium's filled 4f levels too high, so a gap that starts from them is too narrow, and far too narrow with the coupling.", "The remaining notes are on the crystal's structure and ground state.", "Nearly all the compounds of Fr from which the hull is built are copies of like elements' compounds, so a missing competing phase is likelier than usual.", "r²SCAN binds trivalent Yb too weakly, by about 0.6 eV for each Yb atom beyond its usual error, and divalent YbCl₂ by 0.4, in our tests against measurement.", "r²SCAN puts ytterbium's filled 4f states too high, so the real gap may be much wider than r²SCAN's.", "The ground state's two gaps alone don't show whether spin–orbit coupling has inverted the bands.", "With spin–orbit coupling a gap in r²SCAN+rVV10 is usually too narrow, unless the bands are inverted, so it needn't be nearer the real one than the gap without."], "caution": "Some of these results are doubtful; see the notes after them.", "structure": {"cell": {"a": 6.05, "c": 19.329}, "sites": [["Fr", "4e", 0, 0, 0.3598], ["Yb", "2a", 0, 0, 0], ["I", "4c", 0, 0.5, 0], ["I", "4e", 0, 0, 0.1608]], "relaxed_in": "r²SCAN+rVV10", "starting_structure": "a guess, made by putting other elements into another crystal's structure, with its cell estimated from like compounds, by learned potentials and a fit to DFT's volumes"}, "values": {"refractive_index_at_long_wavelengths": 1.76, "electronic_permittivity": 3.12, "refractive_index_at_589_nm": 1.81, "refractive_index_at_589_nm_by_polarisation": {"across c": 1.82, "along c": 1.79}, "birefringence_at_long_wavelengths": 0.013, "birefringence_at_589_nm": 0.023, "abbe_number": 22, "onset_of_direct_absorption_at_1_per_μm_eV": 3.16, "onset_above_band_gap_eV": 0.12, "onset_of_direct_absorption_at_10_per_μm_eV": 4.0, "direct_absorption_at_589_nm_per_μm": 0, "efficiency_of_an_ideal_solar_cell_0.5_μm_thick_by_direct_absorption_percent": 3.0}, "ground_state": {"method": "r²SCAN+rVV10", "program": "dft", "energy_above_hull_meV_per_atom": 12, "magnetic_order": "none"}, "notes_on_the_results": {"notes": ["The shift to HSE06's gap, of 2.11 eV, is probably set by d or f levels. It would then be false for the other transitions, and this spectrum far from the real one.", "Every transition is moved up by 2.11 eV, which makes the least direct gap 3.04 eV, as in HSE06. That is also its band gap.", "The transition across r²SCAN+rVV10's least direct gap, at Γ, is weak: its Kane energy 2|p|²/m is 0.06 eV, as a mean over polarisations (0.05 across c and 0.08 along c). That is summed over the 3 transitions within about 0.03 eV of the lowest. No transition at that point up to 3.0 eV higher has a mean Kane energy of 1 eV.", "Some polarisation reaches 1 per μm at 3.16 eV, and at 3.69 eV all of them do, a spread of 0.54 eV. By axis, it is first reached at 3.16 eV across c and 3.69 eV along c.", "Up to 10 eV, the mean ε₂, smoothed by 0.1 eV, has peaks of 0.99 at 4.0 eV, 4.9 at 7.6 eV and 5.3 at 9.8 eV.", "Sunlight (AM1.5G) offers 1.6 mA/cm² above the band gap of 3.04 eV, of which a film 500 nm thick on a mirror, with no reflection at its front, absorbs 1.2. With only the radiative loss of a perfect absorber with that gap, a film's efficiency would be 3.0%. That is as uncertain as the absorption near the edge.", "The shift exceeds the gap that it corrects, so the strength of the absorption near the edge is uncertain. If p, d or f levels of I form a band edge, spin–orbit coupling mixes them, which can brighten a weak or forbidden transition, though not one that parity forbids, and can shrink the spread between polarisations. r²SCAN+rVV10 misplaces the f levels of Yb, so the transitions from or to them are unreliable.", "Spin–orbit coupling, which is left out, narrows the least direct gap by 0.61 eV, and may move the onsets by as much. The Abbe number would be lower, with the edge so near to blue light. A solar cell's efficiency could be far from this one."]}, "run_times": {"this_property": ["HSE06 single point with band energies (7 atoms, 75 k-points, bands at 4 k-points): 4.4 min on 32 vCPUs (Intel Xeon).", "r²SCAN+rVV10 single point with independent-particle optics, 2 runs (7 atoms, 100 k-points): 2.1 min (1 k-point for the optics, 20 empty bands) and 12 min (63 empty bands, k·p interpolation between the k-points) on 4 vCPUs (Intel Xeon).", "Together these used 3.3 vCPU-hours."]}}